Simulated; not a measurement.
{"formula": "PdPtCuGa", "space_group": "F-43m", "property": "plasma frequency and Fermi velocity", "method": {"name": "r²SCAN", "program": "The DFT code and BoltzTraP2 26.3.1", "known_error": "In our tests on 28 metals, its plasma frequencies missed the measured ones by 13% in the median and were mostly too high, most of all in the magnets Fe and FeSn, at 1.7 and 2.6 times the measured."}, "notes": ["BoltzTraP2 interpolated the bands from 120 irreducible k-points. The sums over the Fermi surface are at 300 K, without spin–orbit coupling. The plasma frequency is Drude's, unscreened. All electrons are taken to have one mean free path λ, which isn't calculated. Correlations that make electrons heavier are left out."], "structure": {"cell": {"a": 6.045}, "sites": [["Pd", "4a", 0, 0, 0], ["Pt", "4b", 0.5, 0.5, 0.5], ["Cu", "4c", 0.25, 0.25, 0.25], ["Ga", "4d", 0.75, 0.75, 0.75]], "relaxed_in": "r²SCAN", "starting_structure": "a calculated one from the Alexandria database"}, "values": {"plasma_frequency_eV": 6.97, "rms_fermi_velocity_1e5_m_per_s": 8.02, "resistivity_times_mean_free_path_1e-16_ohm_m2": 8.73}, "ground_state": {"method": "r²SCAN", "program": "dft", "energy_above_hull_meV_per_atom": 24, "magnetic_order": "none"}, "notes_on_the_results": {"notes": ["On their own k-mesh, these sums have 0.40 states per eV and atom at the Fermi level.", "The remaining notes are on the crystal's structure and ground state.", "The crystal lies 24 meV per atom above another structure of this formula, one from our own calculations in space group I-4m2."]}, "run_times": {"this_property": ["r²SCAN single point with band energies, 3 runs (4 atoms, 9×9×9 k-mesh): from 8 s (bands at 56 k-points) to 22 s (bands at 320 k-points) on 4 vCPUs (Intel Xeon), summing to 40 s.", "BoltzTraP2, band interpolation and Boltzmann transport, 2 runs (4 atoms, 3 bands): 10 s (120 irreducible k-points) and 12 s (56 irreducible k-points) on 4 vCPUs (Intel Xeon).", "Together these used 4.1 vCPU-minutes."]}}